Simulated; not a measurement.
{"formula": "Rb2NaZn2H5C4O14", "space_group": "P2_1/c", "property": "orbital make-up of the electronic states", "method": {"name": "r²SCAN+rVV10, with Löwdin's projections of the states", "program": "our DFT code", "known_error": "In our tests on 61 crystals, our DFT code and VASP agreed within 0.05 eV on a centre and 1 point on a share nine times in ten, but another choice of orbitals often changes a share by 10 to 60% of itself, and typically moves a centre by 0.1 eV, or by 0.3 for an early metal's d and 0.7 for a metal's p."}, "notes": ["Our DFT code projects the states on free atoms' orbitals, made orthogonal by Löwdin's method, and our own script averages over energy, so counts and shares are approximate.", "A shell's centre is the mean energy of the middle 80% of its filled states, over all its element's atoms, and its marks are the means around their 10% and 90% points. Its count includes its share of the bonds, so a formally empty shell has one too.", "What a shell has below the lowest energy that is counted, as in the 2s bands of N, O and F, is left out, so its count can be short.", "In our tests against measurement (in arXiv:1505.05245 and arXiv:2007.11150), r²SCAN put the d states of Zn and Cd 1.6 to 3.2 eV too high.", "Energies are from the valence-band top, and states are counted down to −12 eV, or −17 for Rb 4p and Zn 3d. A shell may have gaps between its marks, so its centre is a mean and needn't be a level. Weight in a distant band can pull a mark far out, and the centre too.", "The shares of the highest filled and the lowest empty state are means over any states that are degenerate with them. Those within 0.3 eV can differ, since a flatter band nearby can outweigh that state.", "These states are calculated without spin–orbit coupling, which would split Rb 4p.", "The remaining notes are on the crystal's structure and ground state.", "The gap in r²SCAN+rVV10 is typically 20 to 30% too narrow, by our tests."], "caution": "Some of these results are doubtful; see the notes after them.", "values": {"filled_shells": {"Rb 4p": {"electrons_per_atom": 6.0, "centre_eV": -8.62, "lower_mark_eV": -9.1, "upper_mark_eV": -7.5}, "Zn 3d": {"electrons_per_atom": 10.0, "centre_eV": -4.25, "lower_mark_eV": -5.7, "upper_mark_eV": -2.5}, "H 1s": {"electrons_per_atom": 0.4, "centre_eV": -7.55, "lower_mark_eV": -9.6, "upper_mark_eV": -4.2}, "C 2p": {"electrons_per_atom": 1.4, "centre_eV": -6.06, "lower_mark_eV": -7.4, "upper_mark_eV": -4.5}, "O 2p": {"electrons_per_atom": 4.9, "centre_eV": -3.47, "lower_mark_eV": -7.7, "upper_mark_eV": -0.8}}, "shares_within_0.3_eV_of_the_valence_band_top_percent": {"O 2p": 96, "Zn 3d": 2, "the rest": 1}, "shares_within_0.3_eV_of_the_conduction_band_bottom_percent": {"O 2p": 7, "C 2p": 7, "H 1s": 2, "the rest": 84}, "shares_of_the_highest_filled_state_percent": {"O 2p": 96, "Zn 3d": 3, "the rest": 1}, "shares_of_the_lowest_empty_state_percent": {"O 2p": 5, "C 2p": 4, "H 1s": 3, "the rest": 88}}, "structure": {"cell": {"a": 5.177, "b": 11.101, "c": 11.611, "beta": 114.47}, "sites": [["Rb", "4e", 0.044, 0.1646, 0.574], ["Na", "2a", 0, 0, 0], ["Zn", "4e", 0.3309, 0.6052, 0.2957], ["H", "2d", 0.5, 0, 0.5], ["H", "4e", 0.0588, 0.6953, 0.6832], ["H", "4e", 0.3792, 0.6664, 0.7262], ["C", "4e", 0.2879, 0.0739, 0.3182], ["C", "4e", 0.4298, 0.1235, 0.9345], ["O", "4e", 0.0583, 0.0648, 0.3336], ["O", "4e", 0.2093, 0.1622, 0.9444], ["O", "4e", 0.2498, 0.7121, 0.7535], ["O", "4e", 0.2924, 0.1138, 0.2157], ["O", "4e", 0.3302, 0.6177, 0.4667], ["O", "4e", 0.4222, 0.0874, 0.8273], ["O", "4e", 0.4729, 0.5418, 0.0905]], "relaxed_in": "r²SCAN+rVV10", "starting_structure": "a measured one from the Crystallography Open Database"}, "ground_state": {"method": "r²SCAN+rVV10", "program": "our DFT code", "energy_above_hull_meV_per_atom": 0, "magnetic_order": "none"}, "notes_on_the_results": {"notes": ["The highest energy at which Rb 4p holds most of the states is −8.51 eV, and the next band begins 0.10 eV above that.", "The rest of the states lies in shells that aren't named, such as most elements' outer s, or in no orbital, as between the atoms. At the conduction-band bottom it is so large that the named shells are a poor description. Most metals' empty p shells aren't projected on, so their neighbours' counts and shares take in part of that weight."]}, "run_times": {"this_property": ["Our DFT code, r²SCAN+rVV10 single point with density of states (56 atoms, 45 k-points, 330-point k-mesh for the density of states): 2.1 min on 16 vCPUs (AMD EPYC)."]}}